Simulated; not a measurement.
{"formula": "Sc4Ni2Rh", "space_group": "R-3m", "property": "optical response and colour of a metal", "method": {"name": "r²SCAN", "program": "dft", "known_error": "In our tests on 21 metals, its reflectance near 633 nm missed the measured one by 4 percentage points in the median, but by 19 to 28 in copper, TiN and AuAl₂, and in an earlier test by 38 in VN."}, "notes": ["The spectrum is that of independent particles, without local fields or spin–orbit coupling. The free electrons' damping isn't calculated, but taken as 0.1 eV. The transitions between bands are smeared by 0.1 eV, and their lifetimes, which would smooth peaks and dips, are left out.", "A reflectance is a flat surface's at normal incidence, and the colour is that of its mirror reflection in daylight. They and ε are means over polarisations. The film is free-standing and has that mean ε, and the sunlight is AM1.5G. The sphere is far smaller than the wavelength, and a value for a range is a mean over photon energy. The dip is the lowest clear local minimum from 390 to 750 nm, and its place is only rough.", "The lowest plasmon is taken as the first energy at which ε₁ rises through zero with an ε₂ under 2, or under 5 if that zero is sharp. The strongest peak of energy loss can lie far higher. Over 8 eV ε₁ often grazes zero, so the plasmon can be many eV wide, and another zero could have counted. Its energy hasn't been tested against measurement."], "values": {"unscreened_plasma_energy_of_free_electrons_eV": 3.6, "least_unscreened_plasma_energy_over_polarisations_eV": 3.41, "polarisation_of_plasmon_and_onset": "none, as they are those of the mean ε", "lowest_plasmon_eV": 12.42, "interband_onset_eV": null, "reflectance_percent": {"450 nm": 40, "550 nm": 44, "633 nm": 48, "650 nm": 50}, "permittivity_at_633_nm": {"ε1": -1.3, "ε2": 12}, "dip_in_reflectance": {"wavelength_nm": 400, "reflectance_percent": 38}, "interband_ε2": {"0.5 eV": 62, "0.75 eV": 48, "1 eV": 35, "1.25 eV": 23, "1.5 eV": 18, "2 eV": 12, "3 eV": 10, "5 eV": 9.5}, "plasmonic_quality_−ε1/ε2_at_633_nm": 0.1, "colour_CIELAB": {"L*": 72, "a*": 1, "b*": 4, "C*": 4}, "sunlight_absorbed_by_an_opaque_piece_percent": 46, "daylight_through_a_10_nm_film_percent": 35, "width_of_hyperbolic_range_eV": 0.0, "absorption_of_a_small_sphere_in_water_um2_per_um3": {"400 to 700 nm": 19, "700 to 1350 nm": 6.7}, "mean_interband_ε2_from_800_to_2500_nm": 36}, "structure": {"cell": {"a": 4.45, "c": 21.792}, "sites": [["Sc", "6c", 0, 0, 0.1267], ["Sc", "6c", 0, 0, 0.3782], ["Ni", "6c", 0, 0, 0.2534], ["Rh", "3a", 0, 0, 0]], "relaxed_in": "r²SCAN", "starting_structure": "a calculated one from the Alexandria database"}, "ground_state": {"method": "r²SCAN", "program": "dft", "energy_above_hull_meV_per_atom": 36, "magnetic_order": "none"}, "notes_on_the_results": {"notes": ["The free electrons' plasma energy is 3.60 eV (3.7 across c and 3.4 along c). The mean ε₁ first rises through zero at 2.03 eV, but with an ε₂ of 12 that is too damped to count as a plasmon. The lowest zero that is sharp, or has little loss, is the plasmon at 12.42 eV.", "Up to 8 eV, the mean ε₂ of the transitions between bands has a local peak of 15 at 4.1 eV. It is already over 1 at 0.3 eV, the lowest energy that is looked at, so no onset is given. A clear window, in which it stays under 1 just above the plasmon, is looked for only where the plasmon lies under 5 eV.", "The absorption of a small sphere of it in water has no strong, clear peak between 0.5 and 5 eV, but rises to 56 μm² per μm³ by 5 eV. The sphere's plasmon needs ε₁ near −3.5 and a small ε₂.", "From 2.00 eV to 2.10 eV, ε₁ is negative for one polarisation and positive for another. But to count as hyperbolic it has to be larger in size than ε₂ in both, and no such range is 0.05 eV wide. Within that stretch it comes nearest at 2.06 eV, where ε is 0.90 + 13i across c and −0.68 + 10i along c."]}, "run_times": {"this_property": ["r²SCAN single point with independent-particle optics (7 atoms, 500 k-points, 123 bands, k·p interpolation between the k-points): 67 s on 4 vCPUs (AMD EPYC)."]}}